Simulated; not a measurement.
{"formula": "SrMg9Ga3", "space_group": "C2/m", "property": "surface energy and work function", "of": {"face": "(0 0 1)", "terminations": ["MgGa, with 2 Mg at 1.08 Å beneath it as cut", "2 Mg, with 2 Mg at 0.94 Å and SrGa2 at 2.46 Å beneath it as cut"]}, "method": {"name": "r²SCAN on a slab", "program": "dft", "known_error": "In our r²SCAN tests, work functions were 0.2 eV too low on average and up to 0.7 (37 faces of 16 crystals), and five elements' mean surface energies within 21% of measurement; compounds' are untested."}, "notes": ["The surface stress is rough: in our test on one face of a metal, it went from 0.8 to 1.9 N/m with the mesh and the thickness.", "The cut breaks 34.5 Mg–Mg (2.96 to 3.62 Å), 9.8 Mg–Ga (2.92 to 3.11 Å), 2.5 Sr–Ga (3.83 Å) and 2.5 Sr–Mg (3.81 Å) bonds per nm², for the two new faces together.", "The slab's two sides differ, so its energy and stress are their means, and any pair of numbers is in the order of the terminations.", "The slab is bare and stoichiometric. A learned potential (PET-OMat) chose its cut and starting positions, from which r²SCAN relaxed it, with its middle held. A reconstruction may have been missed, and no other thickness was tried."], "structure": {"cell": {"a": 5.737, "b": 14.16, "c": 7.615, "beta": 111.68}, "sites": [["Sr", "2a", 0, 0, 0], ["Mg", "2c", 0, 0, 0.5], ["Mg", "8j", 0.1018, 0.3887, 0.2141], ["Mg", "8j", 0.1721, 0.1786, 0.3472], ["Ga", "2d", 0, 0.5, 0.5], ["Ga", "4e", 0.25, 0.25, 0]], "relaxed_in": "r²SCAN", "starting_structure": "a calculated one from the Alexandria database", "slab": {"atoms": 26, "thickness_A": 14.2, "surface_cell": {"a": 5.74, "b": 7.64, "gamma": 112.1}}}, "values": {"mean_surface_energy_J_per_m2": 0.81, "work_function_eV": [3.81, 3.82], "mean_tensile_surface_stress_averaged_over_directions_N_per_m": 0.9, "outer_atoms_move_out_from_slab_middle_A": [{"Mg": 0.19, "Ga": -0.25}, {"Mg": -0.09}]}, "ground_state": {"method": "r²SCAN", "program": "dft", "energy_above_hull_meV_per_atom": 42, "magnetic_order": "none"}, "notes_on_the_results": {"notes": ["Another cut of this face gives 0.8 J/m².", "Another cut of this face gives 0.84 J/m², as the mean of its two sides."]}, "run_times": {"this_property": ["The learned potential PET-OMat, first guess at the structure, which DFT may not use (13 atoms): 13 s on 4 vCPUs (Intel Xeon).", "The learned potential PET-OMat, screening and relaxations of candidate slabs, 4 runs (at most 112 atoms): from 54 s (1 face) to 5.6 min (13 faces) on 16 vCPUs, summing to 8.8 min.", "r²SCAN relaxation in a fixed cell (26 atoms, 35 k-points, cell with vacuum, 4 steps): 77 s on 4 vCPUs (AMD EPYC 9R45).", "r²SCAN relaxation in a fixed cell, 6 runs (cell with vacuum): from 62 s (26 atoms, 49 k-points, 4 steps) to 4.9 min (78 atoms, 14 k-points, 6 steps) on 16 vCPUs (Intel Xeon), summing to 14 min.", "r²SCAN single point, 13 runs: from 25 s (13 atoms, 800 k-points) to 7.0 min (78 atoms, 30 k-points, cell with vacuum) on 16 vCPUs, summing to 25 min.", "Together these used 13 vCPU-hours.", "These runs were for 7 cuts of its faces together."]}}